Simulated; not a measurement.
{"formula": "BaZnSiO4", "space_group": "P6_3", "property": "phonon spectrum", "method": {"name": "harmonic phonons by finite displacements in r²SCAN", "program": "Our DFT code for the forces and phonopy 4.13 for the interpolation, with our own scripts for the force constants and sums", "known_error": "In our tests of r²SCAN, 11 of 136 crystals with a measured structure had an imaginary mode, and in 7 crystals whose lowest mode was at 20i to 73i cm⁻¹, VASP's lay within 9 cm⁻¹ of it."}, "notes": ["The LO–TO splitting is from Born charges and ε∞ found by perturbation theory in our DFT code with r²SCAN.", "The optical frequencies at Γ are without the shift of the longitudinal modes.", "The zone's boundary is listed only where a wave doubles the cell.", "A negative frequency is an imaginary one.", "Wavevectors q are in the reciprocal axes of the conventional cell.", "The remaining notes are on the crystal's structure and ground state.", "The gap in r²SCAN is typically 20 to 30% too narrow, by our tests."], "caution": "Some of these results are doubtful; see the notes after them.", "values": {"has_imaginary_modes": true, "most_imaginary_frequency_cm-1": -21, "most_imaginary_at": "q = (0, 0, 1/4)", "highest_frequency_cm-1": 992, "optical_frequencies_at_gamma_cm-1": [17, 17, 50, 50, 57, 65, 68, 73, 73, 75, 75, 84, 84, 84, 85, 85, 87, 87, 103, 104, 111, 111, 113, 113, 120, 123, 131, 131, 132, 136, 136, 139, 142, 146, 146, 148, 168, 168, 174, 177, 177, 179, 179, 185, 200, 220, 220, 230, 230, 237, 244, 244, 245, 245, 251, 259, 259, 265, 266, 266, 274, 282, 289, 362, 362, 366, 369, 369, 375, 390, 390, 396, 396, 401, 407, 407, 410, 414, 414, 431, 431, 495, 495, 497, 501, 501, 517, 543, 543, 547, 547, 548, 552, 552, 553, 553, 565, 570, 570, 865, 865, 865, 865, 867, 867, 896, 896, 900, 900, 905, 912, 912, 912, 912, 917, 918, 930, 939, 971, 971, 972, 972, 987], "highest_longitudinal_frequency_at_gamma_cm-1": 989, "frequencies_at_zone_boundary_cm-1": {"M": [22, 27, 36, 47, 54, 55, 57, 65, 66, 70, 74, 77, 79, 83, 84, 88, 90, 95, 96, 97, 98, 101, 103, 104, 107, 109, 113, 117, 119, 121, 130, 133, 135, 136, 138, 148, 150, 150, 153, 157, 165, 167, 172, 175, 179, 182, 185, 190, 226, 229, 232, 235, 237, 238, 246, 247, 256, 259, 262, 263, 265, 267, 274, 275, 287, 294, 356, 364, 368, 369, 372, 376, 389, 393, 393, 399, 404, 408, 412, 413, 417, 418, 422, 426, 496, 497, 498, 500, 501, 514, 543, 545, 547, 549, 550, 554, 556, 558, 561, 569, 572, 575, 864, 865, 865, 865, 866, 866, 897, 899, 903, 906, 909, 909, 912, 913, 914, 916, 927, 930, 963, 972, 972, 985, 986, 990], "A": [29, 29, 36, 36, 53, 53, 53, 53, 63, 63, 64, 64, 71, 71, 82, 82, 87, 87, 96, 96, 101, 101, 102, 102, 107, 107, 116, 116, 135, 135, 135, 135, 138, 138, 144, 144, 153, 153, 153, 153, 160, 160, 170, 170, 175, 175, 186, 186, 227, 227, 230, 230, 241, 241, 245, 245, 261, 261, 262, 262, 266, 266, 285, 285, 298, 298, 363, 363, 369, 369, 371, 371, 389, 389, 395, 395, 411, 411, 412, 412, 412, 412, 426, 426, 497, 497, 498, 498, 513, 513, 544, 544, 545, 545, 552, 552, 553, 553, 558, 558, 572, 572, 864, 864, 867, 867, 869, 869, 894, 894, 903, 903, 909, 909, 913, 913, 919, 919, 929, 929, 968, 968, 977, 977, 987, 987], "L": [38, 38, 43, 43, 56, 56, 62, 62, 68, 68, 72, 72, 79, 79, 82, 82, 87, 87, 98, 98, 103, 103, 106, 106, 111, 111, 116, 116, 122, 122, 132, 132, 135, 135, 143, 143, 145, 145, 154, 154, 159, 159, 168, 168, 176, 176, 190, 190, 228, 228, 234, 234, 238, 238, 250, 250, 256, 256, 264, 264, 267, 267, 278, 278, 286, 286, 363, 363, 367, 367, 376, 376, 392, 392, 400, 400, 406, 406, 414, 414, 416, 416, 423, 423, 497, 497, 499, 499, 506, 506, 544, 544, 548, 548, 554, 554, 557, 557, 563, 563, 568, 568, 865, 865, 866, 866, 867, 867, 895, 895, 903, 903, 909, 909, 914, 914, 915, 915, 925, 925, 969, 969, 981, 981, 987, 987]}, "dispersion_cm-1": {"(ζ, 0, 0)": {"ζ = 0": [0, 0, 0, 17, 35, 50, 50, 57, 65, 68, 73, 75, 75, 76, 84, 84, 84, 85, 86, 87, 87, "…", 964, 971, 972, 972, 987, 989], "ζ = 1/4*": [18, 26, 32, 36, 40, 53, 57, 62, 66, 68, 70, 76, 78, 79, 85, "…", 971, 972, 979, 987, 989], "ζ = 1/2": [22, 27, 36, 47, 54, 55, 57, 65, 66, 70, 74, 77, 79, 83, 84, "…", 971, 972, 985, 986, 990]}, "(ζ, ζ, 0)": {"ζ = 0": [0, 0, 0, 17, 35, 50, 50, 57, 65, 68, 73, 75, 75, 76, 84, 84, 84, 85, 86, 87, 87, "…", 964, 971, 972, 972, 987, 989], "ζ = 1/3*": [24, 24, 33, 51, 57, 57, 61, 61, 61, 72, 79, 79, 80, 83, 83, 90, 90, 90, 98, 98, 102, 102, 102, 103, "…", 929, 929, 964, 964, 978, 984, 984, 992], "ζ = 1/2": [22, 27, 36, 47, 54, 55, 57, 65, 66, 70, 74, 77, 79, 83, 84, "…", 971, 972, 985, 986, 990]}, "(0, 0, ζ)": {"ζ = 0": [0, 0, 0, 17, 17, 50, 50, 57, 67, 68, 73, 73, 75, 75, 84, 84, 85, 85, 87, 87, 89, 103, 108, 111, 111, "…", 938, 971, 971, 972, 972, 987, 987], "ζ = 5/24*": [-22, 22, 25, 40, 40, 41, 50, 63, 63, 66, 71, 71, 73, 76, 77, "…", 969, 969, 975, 975, 987, 987], "ζ = 1/4": [-21, 25, 30, 39, 42, 47, 48, 60, 64, 64, 70, 71, 73, 75, 77, "…", 969, 975, 975, 987, 987], "ζ = 1/2": [29, 29, 36, 36, 53, 53, 53, 53, 63, 63, 64, 64, 71, 71, 82, 82, 87, 87, 96, 96, 101, 101, 102, 102, 107, 107, 116, 116, 135, 135, "…", 919, 919, 929, 929, 968, 968, 977, 977, 987, 987]}}, "density_of_states": {"bin_width_cm-1": 50, "percent_of_modes": [4, 13, 13, 8, 6, 8, 0, 8, 6, 3, 5, 6, 0, 0, 0, 0, 0, 6, 8, 5], "percent_imaginary": "<0.1"}, "mean_frequency_cm-1": null, "zero_point_energy_meV_per_atom": null, "vibrational_entropy_J_per_K_mol_atoms": null, "isochoric_heat_capacity_J_per_K_mol_atoms": null}, "structure": {"cell": {"a": 9.097, "c": 8.727}, "sites": [["Ba", "2a", 0, 0, 0], ["Ba", "2b", "1/3", "2/3", 0.0291], ["Ba", "2b", "1/3", "2/3", 0.5301], ["Zn", "6c", 0.0107, 0.3299, 0.2171], ["Si", "6c", 0.0119, 0.3399, 0.8185], ["O", "6c", 0.0657, 0.3486, 0.9979], ["O", "6c", 0.0882, 0.2344, 0.7297], ["O", "6c", 0.0957, 0.5349, 0.757], ["O", "6c", 0.1945, 0.7616, 0.3009]], "relaxed_in": "r²SCAN", "starting_structure": "a calculated one from the Materials Project"}, "ground_state": {"method": "r²SCAN", "program": "our DFT code", "energy_above_hull_meV_per_atom": 10, "magnetic_order": "none"}, "notes_on_the_results": {"notes": ["The force constants are from frozen waves at 4 distinct wavevectors, on a superlattice that is at least 17 Å across. One more wave was calculated, where the interpolation was imaginary.", "There are imaginary modes at 1 of the 5 wavevectors that were calculated. The lowest calculated mode is 21i cm⁻¹ at q = (0, 0, 1/4). It has 53% of its kinetic energy on O and 35% on Ba. O moves furthest. So the crystal would probably distort at 0 K, unless zero-point motion prevents it. Heat can make such a structure stable, which harmonic phonons can't show.", "The sums over the modes don't count as values, since they need every mode to be real. With every imaginary mode taken as a real one of the same size, the sums over the zone give a mean frequency of 386 cm⁻¹, a zero-point energy of 71.8 meV per atom, and at 298 K an entropy of 22.8 and a heat capacity of 18.3 J/(K·mol of atoms). The lowest gap in the spectrum runs from 200 to 220 cm⁻¹.", "The dispersion's lines are in the reciprocal axes of the conventional cell, and run from Γ up to the wave that doubles the primitive cell. A point with * is interpolated, which is least sure for the lowest branches, and can make a real mode imaginary. At ζ = 0 the longitudinal modes have their shift for that direction. A mode with * that lies below the lowest calculated one may be the interpolation's own error. Here the interpolation may well make the lowest modes too soft. Only the lowest and the highest modes are listed, and … stands for the rest."]}, "run_times": {"this_property": ["Our DFT code, r²SCAN single point, 211 runs: from 29 s (42 atoms, 48 k-points) to 3.6 min (168 atoms, 9 k-points) on 16 vCPUs, summing to 3.9 h.", "Our DFT code, r²SCAN single point (42 atoms, 36 k-points): 81 s on 4 vCPUs (AMD EPYC).", "Our DFT code, r²SCAN DFPT permittivity and Born charges with their ground state (42 atoms, 3×3×3 k-mesh, further k-points of its own for the field's response): 60 s on 16 vCPUs (AMD EPYC).", "phonopy, phonon spectrum and thermal properties from given force constants (42 atoms): 25 s on 4 vCPUs (Intel Xeon).", "phonopy, phonon density of states from given force constants (42 atoms): 4 s on 4 vCPUs (Intel Xeon).", "phonopy, phonon dispersion from given force constants (42 atoms): 2 s on 4 vCPUs (Intel Xeon).", "Together these used 63 vCPU-hours."]}}